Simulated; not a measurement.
{"material": "amorphous Zr oxynitride with 45% N", "nominal_atomic_percent": {"N": 27.91, "O": 34.11, "Zr": 37.98}, "how_its_cells_were_made": "The learned potential PET-MAD-S 1.6 cooled 6 melts of about 100 atoms (starting temperature 3900 to 4300 K) at 87 to 280 K/ps, with its pressure corrected to DFT's, to 45% of their starting temperature, and then to 300 K in a few ps. VASP, in r²SCAN+rVV10 without spin, then relaxed each glass's atoms and volume at 0 K. Springs kept the hot anions from pairing. So fast a quench leaves more disorder than a real glass has, and the composition may really crystallise or unmix.", "cell": "Number 2 of 6. One cell's values scatter about the glass's.", "atoms_in_the_cell": {"N": 28, "O": 34, "Zr": 38}, "structure": {"method": "A learned potential's quench, last relaxed in r²SCAN+rVV10 by our DFT code.", "cubic_cell_side_angstrom": 10.908, "positions_angstrom": {"N": [[8.67, 7.58, 10.76], [6.57, 9.2, 3.22], [1.46, 9.34, 2.34], [1.94, 0.91, 4.76], [4.75, 3.62, 4.87], [5.62, 5.5, 8.08], [9.44, 9.1, 2.51], [9.52, 2.44, 0.77], [0.41, 6.99, 7.07], [6.64, 9.95, 8.3], [1.29, 0.33, 7.48], [3.71, 3.26, 9.93], [7.01, 10.1, 0.25], [9.01, 1.76, 8.88], [6.05, 5.43, 10.67], [7.21, 1.02, 5.44], [4.28, 6.4, 5.2], [6.52, 2.67, 0.08], [6.28, 2.26, 7.72], [2.86, 6.06, 8.34], [4.31, 0.57, 10.91], [8.24, 7.51, 7.96], [10.35, 9.65, 5.06], [0.73, 8.07, 10.8], [0.81, 2.64, 9.46], [10.15, 4.27, 4.01], [7.45, 3.98, 5.49], [1.23, 0.33, 10.67]], "O": [[5.18, 4.22, 2.1], [7.94, 4.25, 8.56], [7.81, 9.1, 5.86], [10.05, 3.85, 7.25], [2.41, 4.02, 3.7], [2.57, 2.09, 1.74], [0.32, 5.51, 9.46], [10.87, 6.75, 2.24], [3.06, 6.2, 0.41], [3.0, 2.58, 7.54], [9.68, 1.78, 5.15], [7.62, 6.24, 2.4], [8.83, 4.99, 10.81], [4.8, 8.84, 0.9], [0.21, 1.13, 2.47], [9.57, 6.74, 5.08], [4.02, 10.79, 8.24], [7.72, 3.56, 2.98], [9.5, 10.55, 10.51], [4.99, 9.28, 6.03], [5.26, 1.51, 2.63], [5.93, 7.78, 9.28], [9.88, 9.69, 8.13], [1.26, 6.45, 4.47], [4.24, 1.0, 5.79], [7.99, 0.93, 2.86], [0.57, 4.39, 1.09], [3.95, 10.09, 3.07], [1.82, 4.5, 6.37], [6.86, 6.61, 5.4], [3.77, 7.15, 2.76], [3.36, 8.36, 9.88], [2.6, 8.75, 4.95], [2.5, 8.58, 7.45]], "Zr": [[7.12, 4.43, 1.13], [5.89, 0.43, 6.91], [10.46, 6.35, 0.27], [6.36, 2.4, 4.15], [2.26, 0.35, 2.83], [8.25, 9.21, 9.44], [8.23, 10.2, 4.23], [1.51, 7.49, 8.89], [2.51, 6.94, 6.15], [5.73, 5.06, 6.12], [8.19, 2.63, 6.84], [7.81, 8.24, 1.69], [10.83, 5.22, 6.04], [5.65, 10.54, 1.84], [0.76, 2.3, 0.7], [2.13, 4.12, 8.59], [9.8, 3.67, 9.4], [6.48, 8.07, 7.06], [5.09, 9.73, 9.84], [4.41, 6.43, 9.73], [2.95, 10.28, 6.41], [7.56, 6.13, 9.41], [4.02, 5.16, 3.44], [0.19, 0.54, 5.7], [2.9, 1.21, 9.34], [4.46, 2.49, 0.89], [0.02, 9.72, 0.86], [0.76, 5.02, 2.99], [3.02, 2.71, 5.52], [9.67, 8.26, 6.66], [10.79, 0.55, 9.01], [0.29, 8.3, 3.7], [8.23, 5.47, 4.2], [9.46, 2.31, 3.01], [5.8, 3.59, 9.14], [8.1, 1.28, 10.77], [4.65, 8.44, 4.13], [2.91, 8.06, 1.06]]}}, "density": {"method": "The volume that VASP's r²SCAN+rVV10 gave after the learned potential's quench.", "known_error": "It was 4% from the measured density (root mean square) in 45 oxide glasses and dense films.", "g_per_cm3": 5.63}, "thermal_conductivity": {"method": "Calculated by the harmonic theory of Allen and Feldman, in r²SCAN+rVV10 without spin, by our plane-wave PAW DFT code. That relaxed the cell's atoms again at its volume, to 0.003 eV/Å, and found its force constants by perturbation theory, at 500 eV and Γ. They were interpolated to 4×4×4 wavevectors, with the long-ranged forces of the Born charges. A mode's diffusivity sums its couplings to the others by the heat flux, and we gave that sum's delta function a Gaussian's standard deviation of 1.1 meV, which is four spacings of the lower half of the modes. The modes have Bose–Einstein statistics, and the structure is frozen at every temperature. Anharmonicity, the long free paths of sound waves, any electrons' heat and a film's interfaces are left out.", "known_error": "It usually reads low, and it failed its check on films. For about 55 bulk oxide glasses at room temperature, it gave a median 0.8 of the measured value, and 0.65 to 1.1 for eight in ten. About a quarter of those were measured as diffusivities, which we multiplied by our own heat capacities. For 19 oxide and nitride films the median was 0.8 too, but that range was 0.5 to 1.6, and it predicted the changes between one laboratory's films no better than assuming none. In–Zn and In–Ga–Zn oxides read 0.45 to 0.75, and no oxide of Hf or Zr could be checked. Other temperatures are nearly unchecked, and the cold values can be much lower still, as Si₃N₄'s was at 100 K.", "at_300_k_w_per_m_k": 1.03, "along_x_y_and_z_at_300_k_w_per_m_k": [1.01, 1.04, 1.03], "by_temperature_w_per_m_k": {"100 K": 0.507, "150 K": 0.715, "200 K": 0.859, "250 K": 0.959, "300 K": 1.03, "400 K": 1.11, "500 K": 1.16, "600 K": 1.18}}, "dielectric_response": {"method": "Perturbation theory in r²SCAN+rVV10 by our DFT code, on a shifted 2×2×2 mesh, with the ions' part from the harmonic modes at Γ. One soft mode can dominate that part in a cell.", "known_error": "These weren't themselves checked against measurements. In 356 oxide cells both constants were a median 2% above those of a method in VASP, whose static constant erred by about 25% against measured oxides. That one was 1.6 to 1.8 times too high for five of nine films with much La or Zr, and only 0.4 to 0.6 of the four highest measured constants, those of Nb₂O₅, SrTa₂O₆, LaLuO₃ and a bismuth borate.", "electronic_dielectric_constant": 6.5, "static_dielectric_constant": 31.3, "mean_born_charges_e": {"N": -3.49, "O": -2.82, "Zr": 5.09}}, "notes_on_the_results": {"remarks": ["4 of the 6 melts showed Bragg peaks at first, and ended amorphous only when cooled again, faster."]}, "run_times": ["r²SCAN+rVV10 relaxation, perturbation theory with a field and Allen–Feldman sums in our DFT code (100 atoms): 656 s on 16 vCPUs (AMD EPYC)."]}